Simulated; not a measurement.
{"material": "amorphous Zr₀.₈Al₀.₂O₁.₉ on GaN", "family": "amorphous insulators on GaN and silicon carbide", "design": {"channel": "GaN", "host": "Zr", "guest": "Al", "share": 0.2, "nitrogen": 0}, "what": "one periodic stack of amorphous Zr₀.₈Al₀.₂O₁.₉ and GaN(0001), with two interfaces", "formula": "Al8Ga120Zr32H18N120O85", "method": "Quenched from the melt with the learned potential PET-MAD, and partly relaxed in r²SCAN with the channel's inner planes held. The barriers use this stack's line-up, HSE06 edges for the channel, and dielectric-dependent PBE0 edges for the vibrating glass. The channel is two mirrored halves, whose backs are capped with hydrogen and face each other across a gap.", "check_against_measurements": {"summary": "Barriers for holes were compared with 18 photoemission values from three groups, mostly of simple oxides on GaN. A change of insulator within one group's values was 0.63 eV off, against 1.03 eV for predicting no change, but among the metal oxides alone it was hardly better than predicting no change. Barriers for electrons failed the same check (1.6 eV off, no better than no change), and oxynitrides, the interface's own dipole and the other properties are unchecked.", "properties": {"barrier for holes": {"bar": "missed, with an error in a change of 0.63 eV, where 0.5 was allowed and predicting no change gives 1.03", "least_change_taken_as_resolved": "0.65 eV"}}, "failed": {"barrier for electrons": "an error in a change of 1.63 eV, against a bar of 0.50 and 1.60 for predicting no change"}}, "known_limit": "Against 12 measured cases on GaN and SiC, ten of this method's conduction edges were within about 0.8 eV, as often high as low. MgO's was about 3 eV too low, and that of an oxide of Al and Ti 1.5 eV too high. So a change in the barrier for electrons between insulators was no better than predicting none.", "caveats": ["By our own rule, a cell is partly crystallised if its cations' strongest Bragg peak is over half a perfect crystal's. Glassy ones have 0.15 to 0.4 of it, and some lie between.", "The hybrid's gaps of these glasses can miss those of real films by about 2 eV either way. Silica's is 9.9 eV against a measured 8.9 (Afanas'ev and Stesmans, 2000), and MgO's barriers on GaN are 2.3 eV for holes and 0.1 for electrons, against a measured 1.2 and 2.8 (Supardan and colleagues, 2019)."], "against_photoemission": "This very pair wasn't compared. In the check's ZrO₂ on GaN, the insulator's conduction edge over the channel's valence edge is 0.32 eV below one group's measured value, and the barrier for holes is 0.75 eV above one group's measured value. This design may miss by another amount.", "quench_ps": 13.8, "partly_crystallised": false, "strongest_bragg_peak_of_the_cations": 0.207, "barriers_ev": {"electrons": 1.725, "holes": 0.917}, "r2scan_gap_at_one_k_point_ev": 2.38, "largest_force_left_ev_angstrom": 0.103, "structure_from_learned_potential": {"lattice_angstrom": [[9.567, 5.524, 0.0], [-9.567, 5.524, 0.0], [0.0, 0.0, 45.379]], "sites_fractional": [["Ga", 0.006, 0.5058, 0.6231], ["Ga", 0.1694, 0.8345, 0.6183], ["Ga", 0.0041, 0.998, 0.6183], ["Ga", 0.1728, 0.3413, 0.6159], ["Ga", 0.3383, 0.6726, 0.6155], ["Ga", 0.3365, 0.171, 0.6119], ["Ga", 0.505, 0.5088, 0.6177], ["Ga", 0.6705, 0.8365, 0.6173], ["Ga", 0.5062, 0.0059, 0.6199], ["Ga", 0.6674, 0.3338, 0.6211], ["Ga", 0.8325, 0.6648, 0.6197], ["Ga", 0.8396, 0.1699, 0.6176], ["N", 0.1668, 0.6674, 0.6041], ["N", 0.3377, 0.0037, 0.6046], ["N", 0.1688, 0.1696, 0.6034], ["N", 0.3386, 0.5051, 0.6024], ["N", 0.5038, 0.8409, 0.6036], ["N", 0.5038, 0.3386, 0.6042], ["N", 0.6716, 0.6711, 0.6034], ["N", 0.841, 0.0033, 0.6037], ["N", 0.6716, 0.1712, 0.6048], ["N", 0.8365, 0.498, 0.6064], ["N", 0.0008, 0.8307, 0.6047], ["N", 0.0039, 0.3407, 0.6049], ["Ga", 0.1653, 0.6655, 0.5614], ["Ga", 0.3342, 0.9987, 0.5607], ["Ga", 0.1654, 0.1667, 0.5601], ["Ga", 0.3344, 0.5008, 0.5602], ["Ga", 0.5009, 0.8348, 0.5609], ["Ga", 0.5025, 0.3358, 0.5606], ["Ga", 0.6678, 0.6675, 0.5609], ["Ga", 0.8343, 0.0006, 0.561], ["Ga", 0.6672, 0.1675, 0.5617], ["Ga", 0.8345, 0.4994, 0.5626], ["Ga", 0.9994, 0.8322, 0.5615], ["Ga", 0.9997, 0.3353, 0.5616], ["N", 0.0, 0.5, 0.547], ["N", 0.1667, 0.8333, 0.547], ["N", 0.0, 0.0, 0.547], ["N", 0.1667, 0.3333, 0.547], ["N", 0.3333, 0.6667, 0.547], ["N", 0.3333, 0.1667, 0.547], ["N", 0.5, 0.5, 0.547], ["N", 0.6667, 0.8333, 0.547], ["N", 0.5, 0.0, 0.547], ["N", 0.6667, 0.3333, 0.547], ["N", 0.8333, 0.6667, 0.547], ["N", 0.8333, 0.1667, 0.547], ["Ga", 0.0, 0.5, 0.5038], ["Ga", 0.1667, 0.8333, 0.5038], ["Ga", 0.0, 0.0, 0.5038], ["Ga", 0.1667, 0.3333, 0.5038], ["Ga", 0.3333, 0.6667, 0.5038], ["Ga", 0.3333, 0.1667, 0.5038], ["Ga", 0.5, 0.5, 0.5038], ["Ga", 0.6667, 0.8333, 0.5038], ["Ga", 0.5, 0.0, 0.5038], ["Ga", 0.6667, 0.3333, 0.5038], ["Ga", 0.8333, 0.6667, 0.5038], ["Ga", 0.8333, 0.1667, 0.5038], ["N", 0.1667, 0.6667, 0.4897], ["N", 0.3333, 1.0, 0.4897], ["N", 0.1667, 0.1667, 0.4897], ["N", 0.3333, 0.5, 0.4897], ["N", 0.5, 0.8333, 0.4897], ["N", 0.5, 0.3333, 0.4897], ["N", 0.6667, 0.6667, 0.4897], ["N", 0.8333, 1.0, 0.4897], ["N", 0.6667, 0.1667, 0.4897], ["N", 0.8333, 0.5, 0.4897], ["N", 0.0, 0.8333, 0.4897], ["N", 1.0, 0.3333, 0.4897], ["Ga", 0.1667, 0.6667, 0.4466], ["Ga", 0.3333, 1.0, 0.4466], ["Ga", 0.1667, 0.1667, 0.4466], ["Ga", 0.3333, 0.5, 0.4466], ["Ga", 0.5, 0.8333, 0.4466], ["Ga", 0.5, 0.3333, 0.4466], ["Ga", 0.6667, 0.6667, 0.4466], ["Ga", 0.8333, 1.0, 0.4466], ["Ga", 0.6667, 0.1667, 0.4466], ["Ga", 0.8333, 0.5, 0.4466], ["Ga", 0.0, 0.8333, 0.4466], ["Ga", 1.0, 0.3333, 0.4466], ["N", 0.0, 0.5, 0.4325], ["N", 0.1667, 0.8333, 0.4325], ["N", 0.0, 0.0, 0.4325], ["N", 0.1667, 0.3333, 0.4325], ["N", 0.3333, 0.6667, 0.4325], ["N", 0.3333, 0.1667, 0.4325], ["N", 0.5, 0.5, 0.4325], ["N", 0.6667, 0.8333, 0.4325], ["N", 0.5, 0.0, 0.4325], ["N", 0.6667, 0.3333, 0.4325], ["N", 0.8333, 0.6667, 0.4325], ["N", 0.8333, 0.1667, 0.4325], ["Ga", 0.0, 0.5, 0.3894], ["Ga", 0.1667, 0.8333, 0.3894], ["Ga", 0.0, 0.0, 0.3894], ["Ga", 0.1667, 0.3333, 0.3894], ["Ga", 0.3333, 0.6667, 0.3894], ["Ga", 0.3333, 0.1667, 0.3894], ["Ga", 0.5, 0.5, 0.3894], ["Ga", 0.6667, 0.8333, 0.3894], ["Ga", 0.5, 0.0, 0.3894], ["Ga", 0.6667, 0.3333, 0.3894], ["Ga", 0.8333, 0.6667, 0.3894], ["Ga", 0.8333, 0.1667, 0.3894], ["N", 0.1667, 0.6667, 0.3753], ["N", 0.3333, 1.0, 0.3753], ["N", 0.1667, 0.1667, 0.3753], ["N", 0.3333, 0.5, 0.3753], ["N", 0.5, 0.8333, 0.3753], ["N", 0.5, 0.3333, 0.3753], ["N", 0.6667, 0.6667, 0.3753], ["N", 0.8333, 1.0, 0.3753], ["N", 0.6667, 0.1667, 0.3753], ["N", 0.8333, 0.5, 0.3753], ["N", 0.0, 0.8333, 0.3753], ["N", 1.0, 0.3333, 0.3753], ["H", 0.3333, 1.0, 0.3528], ["H", 0.1667, 0.1667, 0.3528], ["H", 0.3333, 0.5, 0.3528], ["H", 0.5, 0.8333, 0.3528], ["H", 0.6667, 0.6667, 0.3528], ["H", 0.6667, 0.1667, 0.3528], ["H", 0.8333, 0.5, 0.3528], ["H", 0.0, 0.8333, 0.3528], ["H", 1.0, 0.3333, 0.3528], ["Ga", 0.0025, 0.505, 0.0005], ["Ga", 0.1688, 0.8349, 0.0002], ["Ga", 0.9988, 0.0053, 0.0015], ["Ga", 0.1673, 0.3357, 0.9996], ["Ga", 0.3316, 0.666, 0.9991], ["Ga", 0.3264, 0.1685, 0.9997], ["Ga", 0.5004, 0.5018, 0.9992], ["Ga", 0.6682, 0.8302, 0.9981], ["Ga", 0.4968, 0.0034, 0.001], ["Ga", 0.6712, 0.3368, 0.0018], ["Ga", 0.8353, 0.6634, 0.9994], ["Ga", 0.8225, 0.1618, 0.0002], ["N", 0.1695, 0.6694, 0.0149], ["N", 0.3302, 0.0037, 0.0148], ["N", 0.1645, 0.1704, 0.0154], ["N", 0.3347, 0.5019, 0.014], ["N", 0.5013, 0.8343, 0.0118], ["N", 0.499, 0.334, 0.0125], ["N", 0.6685, 0.6662, 0.0135], ["N", 0.8278, 0.9977, 0.0147], ["N", 0.6632, 0.1673, 0.0158], ["N", 0.8363, 0.5022, 0.0156], ["N", 0.9995, 0.835, 0.0125], ["N", 0.9958, 0.3314, 0.0121], ["Ga", 0.1676, 0.6672, 0.0574], ["Ga", 0.3329, 0.0008, 0.0574], ["Ga", 0.1667, 0.1673, 0.0577], ["Ga", 0.3335, 0.5003, 0.0569], ["Ga", 0.5006, 0.8333, 0.0562], ["Ga", 0.4996, 0.3333, 0.0566], ["Ga", 0.6671, 0.6669, 0.0567], ["Ga", 0.8321, 0.9994, 0.0572], ["Ga", 0.6665, 0.1667, 0.0579], ["Ga", 0.8342, 0.5006, 0.0578], ["Ga", 0.0, 0.8332, 0.0566], ["Ga", 0.9993, 0.3327, 0.0564], ["N", 0.0, 0.5, 0.0713], ["N", 0.1667, 0.8333, 0.0713], ["N", 0.0, 0.0, 0.0713], ["N", 0.1667, 0.3333, 0.0713], ["N", 0.3333, 0.6667, 0.0713], ["N", 0.3333, 0.1667, 0.0713], ["N", 0.5, 0.5, 0.0713], ["N", 0.6667, 0.8333, 0.0713], ["N", 0.5, 0.0, 0.0713], ["N", 0.6667, 0.3333, 0.0713], ["N", 0.8333, 0.6667, 0.0713], ["N", 0.8333, 0.1667, 0.0713], ["Ga", 0.0, 0.5, 0.1145], ["Ga", 0.1667, 0.8333, 0.1145], ["Ga", 0.0, 0.0, 0.1145], ["Ga", 0.1667, 0.3333, 0.1145], ["Ga", 0.3333, 0.6667, 0.1145], ["Ga", 0.3333, 0.1667, 0.1145], ["Ga", 0.5, 0.5, 0.1145], ["Ga", 0.6667, 0.8333, 0.1145], ["Ga", 0.5, 0.0, 0.1145], ["Ga", 0.6667, 0.3333, 0.1145], ["Ga", 0.8333, 0.6667, 0.1145], ["Ga", 0.8333, 0.1667, 0.1145], ["N", 0.1667, 0.6667, 0.1286], ["N", 0.3333, 1.0, 0.1286], ["N", 0.1667, 0.1667, 0.1286], ["N", 0.3333, 0.5, 0.1286], ["N", 0.5, 0.8333, 0.1286], ["N", 0.5, 0.3333, 0.1286], ["N", 0.6667, 0.6667, 0.1286], ["N", 0.8333, 1.0, 0.1286], ["N", 0.6667, 0.1667, 0.1286], ["N", 0.8333, 0.5, 0.1286], ["N", 0.0, 0.8333, 0.1286], ["N", 1.0, 0.3333, 0.1286], ["Ga", 0.1667, 0.6667, 0.1717], ["Ga", 0.3333, 1.0, 0.1717], ["Ga", 0.1667, 0.1667, 0.1717], ["Ga", 0.3333, 0.5, 0.1717], ["Ga", 0.5, 0.8333, 0.1717], ["Ga", 0.5, 0.3333, 0.1717], ["Ga", 0.6667, 0.6667, 0.1717], ["Ga", 0.8333, 1.0, 0.1717], ["Ga", 0.6667, 0.1667, 0.1717], ["Ga", 0.8333, 0.5, 0.1717], ["Ga", 0.0, 0.8333, 0.1717], ["Ga", 1.0, 0.3333, 0.1717], ["N", 0.0, 0.5, 0.1858], ["N", 0.1667, 0.8333, 0.1858], ["N", 0.0, 0.0, 0.1858], ["N", 0.1667, 0.3333, 0.1858], ["N", 0.3333, 0.6667, 0.1858], ["N", 0.3333, 0.1667, 0.1858], ["N", 0.5, 0.5, 0.1858], ["N", 0.6667, 0.8333, 0.1858], ["N", 0.5, 0.0, 0.1858], ["N", 0.6667, 0.3333, 0.1858], ["N", 0.8333, 0.6667, 0.1858], ["N", 0.8333, 0.1667, 0.1858], ["Ga", 0.0, 0.5, 0.2289], ["Ga", 0.1667, 0.8333, 0.2289], ["Ga", 0.0, 0.0, 0.2289], ["Ga", 0.1667, 0.3333, 0.2289], ["Ga", 0.3333, 0.6667, 0.2289], ["Ga", 0.3333, 0.1667, 0.2289], ["Ga", 0.5, 0.5, 0.2289], ["Ga", 0.6667, 0.8333, 0.2289], ["Ga", 0.5, 0.0, 0.2289], ["Ga", 0.6667, 0.3333, 0.2289], ["Ga", 0.8333, 0.6667, 0.2289], ["Ga", 0.8333, 0.1667, 0.2289], ["N", 0.1667, 0.6667, 0.243], ["N", 0.3333, 1.0, 0.243], ["N", 0.1667, 0.1667, 0.243], ["N", 0.3333, 0.5, 0.243], ["N", 0.5, 0.8333, 0.243], ["N", 0.5, 0.3333, 0.243], ["N", 0.6667, 0.6667, 0.243], ["N", 0.8333, 1.0, 0.243], ["N", 0.6667, 0.1667, 0.243], ["N", 0.8333, 0.5, 0.243], ["N", 0.0, 0.8333, 0.243], ["N", 1.0, 0.3333, 0.243], ["H", 0.3333, 1.0, 0.2655], ["H", 0.1667, 0.1667, 0.2655], ["H", 0.3333, 0.5, 0.2655], ["H", 0.5, 0.8333, 0.2655], ["H", 0.6667, 0.6667, 0.2655], ["H", 0.6667, 0.1667, 0.2655], ["H", 0.8333, 0.5, 0.2655], ["H", 0.0, 0.8333, 0.2655], ["H", 1.0, 0.3333, 0.2655], ["Zr", 0.6561, 0.5129, 0.6867], ["O", 0.5797, 0.9035, 0.7945], ["Zr", 0.3476, 0.5104, 0.9307], ["O", 0.011, 0.5102, 0.8332], ["Zr", 0.1363, 0.9383, 0.6937], ["O", 0.7439, 0.7561, 0.8308], ["O", 0.1882, 0.3523, 0.6566], ["Al", 0.3441, 0.2477, 0.7123], ["O", 0.755, 0.106, 0.9608], ["O", 0.757, 0.7588, 0.7722], ["O", 0.8581, 0.1645, 0.6582], ["O", 0.8188, 0.4476, 0.7934], ["Zr", 0.6901, 0.6407, 0.9314], ["Zr", 0.8561, 0.4703, 0.9303], ["Zr", 0.2999, 0.4815, 0.738], ["Zr", 0.6786, 0.3383, 0.7499], ["Zr", 0.5969, 0.0752, 0.8203], ["O", 0.7596, 0.2552, 0.9127], ["Zr", 0.0206, 0.8523, 0.8842], ["O", 0.5258, 0.5912, 0.9016], ["O", 0.7775, 0.0177, 0.7583], ["O", 0.9799, 0.2732, 0.8681], ["O", 0.2771, 0.1558, 0.9594], ["O", 0.2457, 0.5716, 0.7044], ["O", 0.3148, 0.6465, 0.9581], ["O", 0.5327, 0.3064, 0.7145], ["O", 0.3787, 0.8366, 0.7556], ["O", 0.5657, 0.0702, 0.871], ["O", 0.7765, 0.0866, 0.8378], ["O", 0.0381, 0.316, 0.7119], ["O", 0.4878, 0.0442, 0.9619], ["O", 0.2161, 0.6705, 0.7961], ["Zr", 0.7803, 0.8415, 0.7293], ["O", 0.3008, 0.6281, 0.9019], ["Zr", 0.0166, 0.1957, 0.8318], ["O", 0.5031, 0.187, 0.8311], ["O", 0.3243, 0.8741, 0.9093], ["O", 0.2717, 0.2236, 0.815], ["Zr", 0.0359, 0.176, 0.6805], ["O", 0.7148, 0.3353, 0.9625], ["Al", 0.5273, 0.1731, 0.6853], ["O", 0.0366, 0.5338, 0.6653], ["O", 0.2113, 0.404, 0.8401], ["Zr", 0.5727, 0.28, 0.8774], ["O", 0.6231, 0.3217, 0.6607], ["O", 0.0348, 0.7777, 0.7893], ["O", 0.0209, 0.0519, 0.7774], ["O", 0.6038, 0.1521, 0.7761], ["O", 0.6695, 0.8607, 0.6564], ["O", 0.6126, 0.4539, 0.7672], ["Zr", 0.4229, 0.843, 0.8747], ["Zr", 0.1784, 0.6842, 0.9306], ["O", 0.1922, 0.3484, 0.959], ["Zr", 0.9855, 0.4724, 0.7121], ["O", 0.9924, 0.0059, 0.8386], ["O", 0.6141, 0.4721, 0.8505], ["O", 0.9525, 0.8492, 0.7141], ["Al", 0.318, 0.1083, 0.8365], ["Zr", 0.3212, 0.0278, 0.9347], ["O", 0.0276, 0.4916, 0.9065], ["O", 0.0203, 0.5447, 0.9607], ["O", 0.7049, 0.483, 0.9081], ["O", 0.6064, 0.8683, 0.7165], ["Zr", 0.5795, 0.9825, 0.7499], ["Al", 0.5922, 0.5959, 0.7737], ["O", 0.1439, 0.3973, 0.7658], ["O", 0.3203, 0.2897, 0.7508], ["O", 0.2236, 0.9838, 0.7403], ["Zr", 0.1672, 0.7927, 0.8265], ["O", 0.0476, 0.0144, 0.6582], ["Zr", 0.1844, 0.7908, 0.7543], ["O", 0.1563, 0.7568, 0.7088], ["Zr", 0.4237, 0.7185, 0.803], ["Al", 0.6398, 0.1742, 0.9434], ["O", 0.2007, 0.845, 0.9599], ["Zr", 0.3971, 0.4037, 0.8381], ["Zr", 0.2222, 0.1103, 0.7731], ["O", 0.6578, 0.6429, 0.717], ["O", 0.0521, 0.5796, 0.7501], ["Zr", 0.0137, 0.4625, 0.7885], ["O", 0.4948, 0.5219, 0.6576], ["O", 0.9606, 0.7263, 0.8446], ["O", 0.4558, 0.6931, 0.8485], ["O", 0.8122, 0.7821, 0.8969], ["O", 0.3435, 0.1165, 0.6858], ["O", 0.759, 0.3332, 0.8567], ["O", 0.9051, 0.0853, 0.9124], ["Zr", 0.1223, 0.1779, 0.93], ["O", 0.9492, 0.2533, 0.7972], ["O", 0.1513, 0.1378, 0.7093], ["Zr", 0.1338, 0.4927, 0.8707], ["O", 0.2116, 0.7023, 0.8609], ["O", 0.5026, 0.1834, 0.9179], ["O", 0.7976, 0.6315, 0.6588], ["O", 0.1893, 0.8312, 0.6582], ["O", 0.2071, 0.9509, 0.8572], ["O", 0.4068, 0.8891, 0.8308], ["Zr", 0.6834, 0.0046, 0.6822], ["Zr", 0.6439, 0.7321, 0.868], ["O", 0.8706, 0.3225, 0.7485], ["O", 0.5096, 0.5252, 0.9579], ["O", 0.982, 0.0472, 0.9627], ["O", 0.4585, 0.6345, 0.7603], ["O", 0.2673, 0.9941, 0.8023], ["O", 0.8007, 0.4656, 0.7129], ["O", 0.0186, 0.7143, 0.9104], ["O", 0.3296, 0.66, 0.6558], ["O", 0.5332, 0.0387, 0.6603], ["O", 0.8695, 0.0473, 0.7075], ["Al", 0.3333, 0.5095, 0.6731], ["O", 0.634, 0.8942, 0.8862], ["Zr", 0.9093, 0.8545, 0.8057], ["Zr", 0.7786, 0.1271, 0.8818], ["Zr", 0.8135, 0.5044, 0.8346], ["O", 0.4863, 0.5542, 0.807], ["O", 0.2215, 0.3497, 0.9037], ["O", 0.1494, 0.0245, 0.9106], ["Zr", 0.9542, 0.1913, 0.751], ["Al", 0.8202, 0.0016, 0.9457], ["O", 0.3742, 0.2449, 0.867], ["Al", 0.205, 0.6893, 0.6766], ["O", 0.8208, 0.6232, 0.9591], ["O", 0.3604, 0.4131, 0.7023], ["O", 0.6135, 0.1204, 0.7138], ["O", 0.7066, 0.8257, 0.9563]]}, "structure_after_r2scan": {"lattice_angstrom": [[9.567, 5.524, 0.0], [-9.567, 5.524, 0.0], [0.0, 0.0, 45.379]], "sites_fractional": [["Ga", 0.0049, 0.5038, 0.6226], ["Ga", 0.1694, 0.8334, 0.6188], ["Ga", 0.0031, 0.9969, 0.6184], ["Ga", 0.1722, 0.3404, 0.616], ["Ga", 0.3379, 0.6716, 0.6155], ["Ga", 0.3356, 0.1701, 0.6129], ["Ga", 0.5043, 0.5077, 0.6185], ["Ga", 0.6704, 0.836, 0.6175], ["Ga", 0.5059, 0.0052, 0.6197], ["Ga", 0.6665, 0.3329, 0.6212], ["Ga", 0.8309, 0.6632, 0.6206], ["Ga", 0.8394, 0.1693, 0.6178], ["N", 0.1664, 0.6667, 0.6041], ["N", 0.337, 0.003, 0.6048], ["N", 0.1683, 0.1688, 0.6036], ["N", 0.3386, 0.5044, 0.6026], ["N", 0.5038, 0.8403, 0.6036], ["N", 0.503, 0.3378, 0.6046], ["N", 0.6707, 0.6698, 0.6038], ["N", 0.8407, 0.0031, 0.6037], ["N", 0.6717, 0.171, 0.6048], ["N", 0.8356, 0.4977, 0.6065], ["N", 0.0002, 0.8293, 0.6052], ["N", 0.0037, 0.3396, 0.6047], ["Ga", 0.1652, 0.6655, 0.5614], ["Ga", 0.334, 0.9989, 0.5609], ["Ga", 0.1656, 0.1666, 0.5603], ["Ga", 0.3346, 0.5008, 0.5604], ["Ga", 0.5009, 0.8348, 0.561], ["Ga", 0.5022, 0.3356, 0.561], ["Ga", 0.6678, 0.6674, 0.5613], ["Ga", 0.8343, 0.0004, 0.5611], ["Ga", 0.6675, 0.1677, 0.5618], ["Ga", 0.8343, 0.4996, 0.5628], ["Ga", 0.9991, 0.8318, 0.5618], ["Ga", 0.9998, 0.3352, 0.5616], ["N", 0.0, 0.5, 0.547], ["N", 0.1667, 0.8333, 0.547], ["N", 0.0, 0.0, 0.547], ["N", 0.1667, 0.3333, 0.547], ["N", 0.3333, 0.6667, 0.547], ["N", 0.3333, 0.1667, 0.547], ["N", 0.5, 0.5, 0.547], ["N", 0.6667, 0.8333, 0.547], ["N", 0.5, 0.0, 0.547], ["N", 0.6667, 0.3333, 0.547], ["N", 0.8333, 0.6667, 0.547], ["N", 0.8333, 0.1667, 0.547], ["Ga", 0.0, 0.5, 0.5038], ["Ga", 0.1667, 0.8333, 0.5038], ["Ga", 0.0, 0.0, 0.5038], ["Ga", 0.1667, 0.3333, 0.5038], ["Ga", 0.3333, 0.6667, 0.5038], ["Ga", 0.3333, 0.1667, 0.5038], ["Ga", 0.5, 0.5, 0.5038], ["Ga", 0.6667, 0.8333, 0.5038], ["Ga", 0.5, 0.0, 0.5038], ["Ga", 0.6667, 0.3333, 0.5038], ["Ga", 0.8333, 0.6667, 0.5038], ["Ga", 0.8333, 0.1667, 0.5038], ["N", 0.1667, 0.6667, 0.4897], ["N", 0.3333, 1.0, 0.4897], ["N", 0.1667, 0.1667, 0.4897], ["N", 0.3333, 0.5, 0.4897], ["N", 0.5, 0.8333, 0.4897], ["N", 0.5, 0.3333, 0.4897], ["N", 0.6667, 0.6667, 0.4897], ["N", 0.8333, 1.0, 0.4897], ["N", 0.6667, 0.1667, 0.4897], ["N", 0.8333, 0.5, 0.4897], ["N", 0.0, 0.8333, 0.4897], ["N", 1.0, 0.3333, 0.4897], ["Ga", 0.1667, 0.6667, 0.4466], ["Ga", 0.3333, 1.0, 0.4466], ["Ga", 0.1667, 0.1667, 0.4466], ["Ga", 0.3333, 0.5, 0.4466], ["Ga", 0.5, 0.8333, 0.4466], ["Ga", 0.5, 0.3333, 0.4466], ["Ga", 0.6667, 0.6667, 0.4466], ["Ga", 0.8333, 1.0, 0.4466], ["Ga", 0.6667, 0.1667, 0.4466], ["Ga", 0.8333, 0.5, 0.4466], ["Ga", 0.0, 0.8333, 0.4466], ["Ga", 1.0, 0.3333, 0.4466], ["N", 0.0, 0.5, 0.4325], ["N", 0.1667, 0.8333, 0.4325], ["N", 0.0, 0.0, 0.4325], ["N", 0.1667, 0.3333, 0.4325], ["N", 0.3333, 0.6667, 0.4325], ["N", 0.3333, 0.1667, 0.4325], ["N", 0.5, 0.5, 0.4325], ["N", 0.6667, 0.8333, 0.4325], ["N", 0.5, 0.0, 0.4325], ["N", 0.6667, 0.3333, 0.4325], ["N", 0.8333, 0.6667, 0.4325], ["N", 0.8333, 0.1667, 0.4325], ["Ga", 0.0, 0.5, 0.3894], ["Ga", 0.1667, 0.8333, 0.3894], ["Ga", 0.0, 0.0, 0.3894], ["Ga", 0.1667, 0.3333, 0.3894], ["Ga", 0.3333, 0.6667, 0.3894], ["Ga", 0.3333, 0.1667, 0.3894], ["Ga", 0.5, 0.5, 0.3894], ["Ga", 0.6667, 0.8333, 0.3894], ["Ga", 0.5, 0.0, 0.3894], ["Ga", 0.6667, 0.3333, 0.3894], ["Ga", 0.8333, 0.6667, 0.3894], ["Ga", 0.8333, 0.1667, 0.3894], ["N", 0.1667, 0.6667, 0.3753], ["N", 0.3333, 1.0, 0.3753], ["N", 0.1667, 0.1667, 0.3753], ["N", 0.3333, 0.5, 0.3753], ["N", 0.5, 0.8333, 0.3753], ["N", 0.5, 0.3333, 0.3753], ["N", 0.6667, 0.6667, 0.3753], ["N", 0.8333, 1.0, 0.3753], ["N", 0.6667, 0.1667, 0.3753], ["N", 0.8333, 0.5, 0.3753], ["N", 0.0, 0.8333, 0.3753], ["N", 1.0, 0.3333, 0.3753], ["H", 0.3333, 1.0, 0.3528], ["H", 0.1667, 0.1667, 0.3528], ["H", 0.3333, 0.5, 0.3528], ["H", 0.5, 0.8333, 0.3528], ["H", 0.6667, 0.6667, 0.3528], ["H", 0.6667, 0.1667, 0.3528], ["H", 0.8333, 0.5, 0.3528], ["H", 0.0, 0.8333, 0.3528], ["H", 1.0, 0.3333, 0.3528], ["Ga", 0.9996, 0.5015, 0.0002], ["Ga", 0.1667, 0.8311, 0.9998], ["Ga", 0.9973, 0.0019, 0.0017], ["Ga", 0.1651, 0.3312, 0.9995], ["Ga", 0.3285, 0.6615, 0.999], ["Ga", 0.3242, 0.1641, 0.9991], ["Ga", 0.498, 0.4984, 0.9996], ["Ga", 0.6658, 0.8261, 0.9985], ["Ga", 0.4947, 0.9994, 0.0007], ["Ga", 0.669, 0.3328, 0.0015], ["Ga", 0.832, 0.6593, 0.9993], ["Ga", 0.8204, 0.1579, 0.0003], ["N", 0.167, 0.666, 0.0147], ["N", 0.3283, 0.0001, 0.0146], ["N", 0.1633, 0.1668, 0.0153], ["N", 0.3317, 0.4979, 0.0141], ["N", 0.4986, 0.8303, 0.0118], ["N", 0.497, 0.3301, 0.0124], ["N", 0.6663, 0.6627, 0.0138], ["N", 0.8262, 0.9945, 0.0148], ["N", 0.6609, 0.1634, 0.0158], ["N", 0.8338, 0.4983, 0.0155], ["N", 0.9976, 0.8314, 0.0124], ["N", 0.9941, 0.3283, 0.0121], ["Ga", 0.1671, 0.6668, 0.0572], ["Ga", 0.3326, 0.0004, 0.0571], ["Ga", 0.1668, 0.1672, 0.0576], ["Ga", 0.3332, 0.4999, 0.0569], ["Ga", 0.5001, 0.8328, 0.0562], ["Ga", 0.4992, 0.3327, 0.0565], ["Ga", 0.6669, 0.6665, 0.0568], ["Ga", 0.8318, 0.9991, 0.0574], ["Ga", 0.6661, 0.1662, 0.0578], ["Ga", 0.8338, 0.5001, 0.0577], ["Ga", 0.9997, 0.8327, 0.0565], ["Ga", 0.9992, 0.3326, 0.0563], ["N", 0.0, 0.5, 0.0713], ["N", 0.1667, 0.8333, 0.0713], ["N", 0.0, 0.0, 0.0713], ["N", 0.1667, 0.3333, 0.0713], ["N", 0.3333, 0.6667, 0.0713], ["N", 0.3333, 0.1667, 0.0713], ["N", 0.5, 0.5, 0.0713], ["N", 0.6667, 0.8333, 0.0713], ["N", 0.5, 0.0, 0.0713], ["N", 0.6667, 0.3333, 0.0713], ["N", 0.8333, 0.6667, 0.0713], ["N", 0.8333, 0.1667, 0.0713], ["Ga", 0.0, 0.5, 0.1145], ["Ga", 0.1667, 0.8333, 0.1145], ["Ga", 0.0, 0.0, 0.1145], ["Ga", 0.1667, 0.3333, 0.1145], ["Ga", 0.3333, 0.6667, 0.1145], ["Ga", 0.3333, 0.1667, 0.1145], ["Ga", 0.5, 0.5, 0.1145], ["Ga", 0.6667, 0.8333, 0.1145], ["Ga", 0.5, 0.0, 0.1145], ["Ga", 0.6667, 0.3333, 0.1145], ["Ga", 0.8333, 0.6667, 0.1145], ["Ga", 0.8333, 0.1667, 0.1145], ["N", 0.1667, 0.6667, 0.1286], ["N", 0.3333, 1.0, 0.1286], ["N", 0.1667, 0.1667, 0.1286], ["N", 0.3333, 0.5, 0.1286], ["N", 0.5, 0.8333, 0.1286], ["N", 0.5, 0.3333, 0.1286], ["N", 0.6667, 0.6667, 0.1286], ["N", 0.8333, 1.0, 0.1286], ["N", 0.6667, 0.1667, 0.1286], ["N", 0.8333, 0.5, 0.1286], ["N", 0.0, 0.8333, 0.1286], ["N", 1.0, 0.3333, 0.1286], ["Ga", 0.1667, 0.6667, 0.1717], ["Ga", 0.3333, 1.0, 0.1717], ["Ga", 0.1667, 0.1667, 0.1717], ["Ga", 0.3333, 0.5, 0.1717], ["Ga", 0.5, 0.8333, 0.1717], ["Ga", 0.5, 0.3333, 0.1717], ["Ga", 0.6667, 0.6667, 0.1717], ["Ga", 0.8333, 1.0, 0.1717], ["Ga", 0.6667, 0.1667, 0.1717], ["Ga", 0.8333, 0.5, 0.1717], ["Ga", 0.0, 0.8333, 0.1717], ["Ga", 1.0, 0.3333, 0.1717], ["N", 0.0, 0.5, 0.1858], ["N", 0.1667, 0.8333, 0.1858], ["N", 0.0, 0.0, 0.1858], ["N", 0.1667, 0.3333, 0.1858], ["N", 0.3333, 0.6667, 0.1858], ["N", 0.3333, 0.1667, 0.1858], ["N", 0.5, 0.5, 0.1858], ["N", 0.6667, 0.8333, 0.1858], ["N", 0.5, 0.0, 0.1858], ["N", 0.6667, 0.3333, 0.1858], ["N", 0.8333, 0.6667, 0.1858], ["N", 0.8333, 0.1667, 0.1858], ["Ga", 0.0, 0.5, 0.2289], ["Ga", 0.1667, 0.8333, 0.2289], ["Ga", 0.0, 0.0, 0.2289], ["Ga", 0.1667, 0.3333, 0.2289], ["Ga", 0.3333, 0.6667, 0.2289], ["Ga", 0.3333, 0.1667, 0.2289], ["Ga", 0.5, 0.5, 0.2289], ["Ga", 0.6667, 0.8333, 0.2289], ["Ga", 0.5, 0.0, 0.2289], ["Ga", 0.6667, 0.3333, 0.2289], ["Ga", 0.8333, 0.6667, 0.2289], ["Ga", 0.8333, 0.1667, 0.2289], ["N", 0.1667, 0.6667, 0.243], ["N", 0.3333, 1.0, 0.243], ["N", 0.1667, 0.1667, 0.243], ["N", 0.3333, 0.5, 0.243], ["N", 0.5, 0.8333, 0.243], ["N", 0.5, 0.3333, 0.243], ["N", 0.6667, 0.6667, 0.243], ["N", 0.8333, 1.0, 0.243], ["N", 0.6667, 0.1667, 0.243], ["N", 0.8333, 0.5, 0.243], ["N", 0.0, 0.8333, 0.243], ["N", 1.0, 0.3333, 0.243], ["H", 0.3333, 1.0, 0.2655], ["H", 0.1667, 0.1667, 0.2655], ["H", 0.3333, 0.5, 0.2655], ["H", 0.5, 0.8333, 0.2655], ["H", 0.6667, 0.6667, 0.2655], ["H", 0.6667, 0.1667, 0.2655], ["H", 0.8333, 0.5, 0.2655], ["H", 0.0, 0.8333, 0.2655], ["H", 1.0, 0.3333, 0.2655], ["Zr", 0.6544, 0.5055, 0.6881], ["O", 0.5666, 0.8843, 0.7929], ["Zr", 0.3423, 0.5007, 0.9312], ["O", 0.0041, 0.4985, 0.8324], ["Zr", 0.1291, 0.9287, 0.6937], ["O", 0.7391, 0.7473, 0.8295], ["O", 0.1863, 0.3504, 0.6565], ["Al", 0.3398, 0.2404, 0.7118], ["O", 0.7514, 0.0974, 0.9613], ["O", 0.7525, 0.7464, 0.7713], ["O", 0.8595, 0.1651, 0.6584], ["O", 0.8156, 0.4304, 0.7919], ["Zr", 0.6843, 0.6308, 0.9315], ["Zr", 0.8506, 0.4581, 0.9297], ["Zr", 0.2769, 0.4636, 0.7373], ["Zr", 0.6755, 0.3223, 0.75], ["Zr", 0.5875, 0.054, 0.8201], ["O", 0.7573, 0.2417, 0.9129], ["Zr", 0.0136, 0.8408, 0.8833], ["O", 0.5173, 0.5751, 0.903], ["O", 0.7705, 0.9982, 0.7581], ["O", 0.9671, 0.2563, 0.868], ["O", 0.2736, 0.1457, 0.959], ["O", 0.2435, 0.5693, 0.7034], ["O", 0.3081, 0.6366, 0.9584], ["O", 0.5289, 0.2988, 0.7138], ["O", 0.3702, 0.8332, 0.7519], ["O", 0.5609, 0.0541, 0.8721], ["O", 0.7669, 0.0683, 0.8379], ["O", 0.0523, 0.3173, 0.7134], ["O", 0.4839, 0.0345, 0.9614], ["O", 0.2162, 0.654, 0.7959], ["Zr", 0.7744, 0.8359, 0.7295], ["O", 0.2964, 0.6172, 0.9025], ["Zr", 0.9982, 0.1763, 0.831], ["O", 0.4944, 0.1642, 0.8316], ["O", 0.3196, 0.8631, 0.9088], ["O", 0.2742, 0.21, 0.8128], ["Zr", 0.0369, 0.1742, 0.6807], ["O", 0.7104, 0.3255, 0.9623], ["Al", 0.5235, 0.1674, 0.6852], ["O", 0.0334, 0.5264, 0.6645], ["O", 0.195, 0.3789, 0.8385], ["Zr", 0.5628, 0.2681, 0.8764], ["O", 0.6229, 0.3194, 0.661], ["O", 0.0254, 0.7514, 0.789], ["O", 0.014, 0.0363, 0.7769], ["O", 0.5992, 0.1363, 0.7761], ["O", 0.6742, 0.8604, 0.6566], ["O", 0.6091, 0.4361, 0.7669], ["Zr", 0.4159, 0.822, 0.8752], ["Zr", 0.172, 0.6744, 0.9301], ["O", 0.1884, 0.3371, 0.959], ["Zr", 0.9821, 0.4664, 0.711], ["O", 0.9884, 0.9929, 0.8376], ["O", 0.6071, 0.4681, 0.8506], ["O", 0.9403, 0.8429, 0.712], ["Al", 0.3093, 0.0915, 0.8355], ["Zr", 0.3166, 0.0179, 0.9338], ["O", 0.0222, 0.4819, 0.906], ["O", 0.0145, 0.5367, 0.9604], ["O", 0.6992, 0.472, 0.9086], ["O", 0.6045, 0.86, 0.7152], ["Zr", 0.5721, 0.9681, 0.7495], ["Al", 0.5868, 0.5804, 0.766], ["O", 0.1349, 0.3672, 0.7684], ["O", 0.316, 0.2753, 0.7502], ["O", 0.2079, 0.9647, 0.7395], ["Zr", 0.1611, 0.7716, 0.8266], ["O", 0.0455, 0.0129, 0.6581], ["Zr", 0.1746, 0.774, 0.754], ["O", 0.1314, 0.7329, 0.7085], ["Zr", 0.4192, 0.6944, 0.8026], ["Al", 0.6354, 0.165, 0.943], ["O", 0.1975, 0.8372, 0.9596], ["Zr", 0.3901, 0.3939, 0.835], ["Zr", 0.2165, 0.0975, 0.7724], ["O", 0.6442, 0.622, 0.7222], ["O", 0.0618, 0.5593, 0.7497], ["Zr", 0.0099, 0.4451, 0.7888], ["O", 0.4934, 0.5182, 0.6586], ["O", 0.9534, 0.7116, 0.8442], ["O", 0.4402, 0.6513, 0.8478], ["O", 0.8036, 0.7647, 0.8958], ["O", 0.3392, 0.1098, 0.6851], ["O", 0.7486, 0.3241, 0.8561], ["O", 0.8957, 0.0681, 0.9125], ["Zr", 0.1157, 0.1669, 0.9295], ["O", 0.9267, 0.2331, 0.7967], ["O", 0.1462, 0.1275, 0.7093], ["Zr", 0.1308, 0.4719, 0.8715], ["O", 0.2043, 0.6815, 0.8611], ["O", 0.4985, 0.1751, 0.9175], ["O", 0.7926, 0.6277, 0.6598], ["O", 0.188, 0.8264, 0.6587], ["O", 0.2007, 0.934, 0.8566], ["O", 0.4028, 0.8664, 0.8316], ["Zr", 0.6835, 0.0037, 0.682], ["Zr", 0.6346, 0.7012, 0.8664], ["O", 0.8654, 0.3079, 0.7462], ["O", 0.5047, 0.5186, 0.9588], ["O", 0.9795, 0.0407, 0.9628], ["O", 0.4412, 0.6179, 0.7584], ["O", 0.2566, 0.9736, 0.8016], ["O", 0.7985, 0.461, 0.7135], ["O", 0.0143, 0.7066, 0.9104], ["O", 0.3284, 0.6573, 0.6556], ["O", 0.5335, 0.0365, 0.6599], ["O", 0.868, 0.0508, 0.708], ["Al", 0.3319, 0.5072, 0.6735], ["O", 0.6222, 0.8668, 0.8838], ["Zr", 0.9049, 0.8381, 0.8045], ["Zr", 0.7674, 0.1062, 0.8822], ["Zr", 0.8072, 0.4912, 0.8329], ["O", 0.4835, 0.5355, 0.8029], ["O", 0.2078, 0.3422, 0.9033], ["O", 0.1433, 0.0144, 0.9102], ["Zr", 0.9469, 0.1775, 0.7508], ["Al", 0.8162, 0.9926, 0.9464], ["O", 0.3672, 0.2343, 0.8652], ["Al", 0.2004, 0.6818, 0.6766], ["O", 0.8141, 0.6141, 0.9595], ["O", 0.3518, 0.4047, 0.7026], ["O", 0.6079, 0.112, 0.7137], ["O", 0.7028, 0.8177, 0.9569]]}, "definitions": "The barrier for holes is the channel's valence edge less the insulator's, and that for electrons is the insulator's conduction edge less the channel's. By our own rule, the glass's valence edge passes over one filled level for every 20 anions, which in oxides usually puts it 0.2 to 0.7 eV under the highest, and with nitrogen can put it further. Its conduction edge passes over up to as many empty levels that are spread over fewer than ten atoms.", "run_times": ["r²SCAN and HSE06 on the channel's crystal (4 atoms): 11 s on 16 vCPUs (Intel Xeon).", "melt, quench and vibrations of the glass with PET-MAD, 6 runs (116 atoms): 927 to 3,151 s each on 4 vCPUs (AMD EPYC, Intel Xeon).", "r²SCAN relaxation of the glass in the DFT code, 6 runs (116 atoms): 116 to 660 s each on 16 vCPUs (AMD EPYC, Intel Xeon).", "levels of the glass in the DFT code, once with HSE06 and twice with dielectric-dependent PBE0, 6 runs (116 atoms): 345 to 671 s each on 16 vCPUs (AMD EPYC, Intel Xeon).", "melt and quench of the insulator on the channel with PET-MAD, 10 runs (293 atoms): 1,340 to 3,391 s each on 16 vCPUs (AMD EPYC, Intel Xeon).", "r²SCAN relaxation of the stack in the DFT code, 10 runs (383 atoms): 387 to 665 s each on 16 vCPUs (AMD EPYC, Intel Xeon)."]}